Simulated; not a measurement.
{"fragment": "Ni(CH3)Cl", "formula": "NiCH3Cl", "face": "Ni(111)", "about": "Part of a network of reactions for the thermal atomic layer deposition of Ni on itself. The slab was cut from the crystal at rev-vdW-DF2's lattice (a = 3.497 Å), and is 6.1 Å thick, with its lowest 50% of atoms held. It's a magnet in rev-vdW-DF2, with up to 0.7 μB on an atom, and the learned potentials that proposed its structures take no spin. In rev-vdW-DF2's tests of this slab with Cl, CO and an adatom, a finer k-mesh than the energies' moved an energy of adsorption by up to 0.01 eV (0.8%), a wider cell (where the site was the same) by 0.007 eV (0.4%), and more held layers by 0.01 eV (0.6%), where the percentages are of those energies' mean size. r²SCAN+rVV10 makes the clean slab a stronger magnet than rev-vdW-DF2 does (0.81 μB an atom against 0.65), and can stand apart on it: counted from CH₄ and H₂, it puts a C atom 0.48 eV higher, against at most 0.13 on the pure metals without spin.", "method": "Plane-wave PAW DFT. rev-vdW-DF2 made the structures and vibrations, from starts that learned potentials proposed, and r²SCAN+rVV10, optB88-vdW and RPBE are single points on those structures. optB88-vdW is close kin to rev-vdW-DF2, so their agreement shows little, and RPBE has no dispersion, so it binds large fragments too weakly. A star marks what is adsorbed. Each fragment is alone in its cell on a clean face, where a film that grows is crowded and rough. Energies are electronic, with no zero-point energy unless they say so. The slab is Ni64, with its lowest 32 atoms held, in a cell of 0.85 nm² by 22.5 Å, with a dipole correction. Its k-mesh is 2×2 shifted for structures and 3×3 shifted for energies, which are extrapolated from a Gaussian smearing of 0.2 eV. Each energy had a search for lower electronic states. rev-vdW-DF2's also tested for a magnet, and the other methods have spin only where it found one. Free molecules and solids were relaxed in rev-vdW-DF2 too, in cells and meshes of their own, and each method has one cutoff for them and the slab. Atoms count as bonded within 1.22 times the sum of their covalent radii plus 0.1 Å, and hollows of different stacking aren't told apart. Wavenumbers are with the slab held still, so by the reduced mass the stretch of a bond to one of its atoms is too low, by up to about half where that atom is much the lighter.", "search": "The learned potential PET-MAD relaxed 112 starts, which were made by docking it at random sites. It then tried 64 changes to the lowest. Another learned potential relaxed 144 more starts. DFT relaxed 5 of the proposed structures.", "known_errors": ["Against 9 binding energies of H, O and small molecules on Ru, Rh and Ir, derived from measurements, the mean absolute error was 0.33 eV (29% of the mean size) in rev-vdW-DF2, 0.49 (43%) in r²SCAN+rVV10, 0.33 (29%) in optB88-vdW and 0.29 (25%) in RPBE. In rev-vdW-DF2, all of them were too strong. RPBE's error is mostly that of NH₃ and two alkanes, which it binds too weakly or not at all. In rev-vdW-DF2, 7 differences between them of over 0.2 eV (0.61 on average) were 25% off, and 100% had the right sign. So rev-vdW-DF2 missed our pass mark (0.2 eV and 25%, with differences under 50% off and 85% right in sign). Trends between faces are barely tested. No measured case had a halogen, a precursor or a large ligand, or was on Mo or a compound.", "In all 26 whole reactions that were checked against tabulated enthalpies (of metal halides, carbonyls and RuO₄), all four methods put the way from the gaseous precursor to the film too far uphill, by a mean 1.6 to 1.9 eV a molecule (47% to 57% of the mean size). Their spread doesn't show this error, and how it's shared among the steps is unknown.", "A random 75 early fragments were searched again, about three times as hard and from another seed. In rev-vdW-DF2 that found a state over 0.1 eV lower (3% of a mean formation energy) in 6 of them, by at most 0.8 eV. The larger ones among them had had about 50 to 65 starts on PET-MAD, where later ones have 112."], "first_starts_that_became_something_else_on_PET-MAD": {"Ni(CH3)* + Cl*": 3, "Ni(CH2)Cl* + H*": 1, "NiHCl* + CH2*": 1, "NiCl* + CH3*": 1}, "formation_energy_eV": {"reaction": "Ni(solid) + CH4(g) + HCl(g) → Ni(CH3)Cl* + H2(g)", "rev-vdW-DF2": -0.09, "r²SCAN+rVV10": -0.27, "optB88-vdW": -0.18, "RPBE": 0.73, "range": "1.00 eV, 315% of their mean size (0.18 eV without RPBE)", "signs": "differ, but only by RPBE's"}, "in_rev-vdW-DF2": {"bonded": "Ni to 3 Ni; C to 1 Ni; Cl to 1 Ni", "bonds_to_the_slab_Å": {"Ni1–Ni(s)": [2.32, 2.32, 2.46], "C2–Ni(s)": [2.07], "Cl6–Ni(s)": [2.25]}, "own_bonds_Å": {"Ni1–C2": 1.98, "Ni1–H3": 1.8, "C2–H3": 1.15, "C2–H4": 1.1, "C2–H5": 1.1, "Ni1–Cl6": 2.17}, "bader_charge_e": -0.35, "bader_charges_e": {"Ni1": 0.38, "C2": -0.32, "H3": -0.01, "H4": 0.04, "H5": 0.04, "Cl6": -0.48}, "work_function_eV": {"clean": 5.33, "with_it": 5.0}, "d_band_centre_of_the_bonded_atoms_when_clean_eV": -1.46, "moment_of_the_cell_μB": {"clean": 41.45, "with_it": 41.94}, "largest_move_of_a_slab_atom_Å": 0.26, "wavenumbers_cm-1": "50 80 89 105 135 194 201 250 305 451 639 646 1224 1279 1391 2488 2939 3002", "structure_Å": "Ni1 0.00 0.00 1.86; C2 0.00 1.92 2.33; H3 0.03 1.19 3.21; H4 0.90 2.54 2.48; H5 -0.91 2.52 2.50; Cl6 0.00 -2.11 2.39; Ni(s) -1.30 -0.23 -0.05; Ni(s) 1.30 -0.24 -0.05; Ni(s) 0.00 1.87 0.26; Ni(s) 0.00 -2.39 0.15"}, "run_times": ["a search for a fragment's poses with the learned potential PET-MAD (70 atoms): 756 s on 16 vCPUs (Intel Xeon).", "relaxations with a learned potential, and not DFT (70 atoms): 17 s on one shared H100.", "rev-vdW-DF2 relaxation of a slab, 6 runs (64 to 70 atoms): 78 to 315 s each on 16 vCPUs (AMD EPYC, Intel Xeon).", "rev-vdW-DF2 single point on a slab, with a search for lower electronic states, 3 runs (64 to 70 atoms): 145 to 168 s each on 16 vCPUs (AMD EPYC, Intel Xeon).", "r²SCAN+rVV10 single point on a slab, with a search for lower electronic states, 2 runs (64 to 70 atoms): 550 to 696 s each on 16 vCPUs (Intel Xeon).", "optB88-vdW single point on a slab, with a search for lower electronic states, 2 runs (64 to 70 atoms): 158 to 193 s each on 16 vCPUs (AMD EPYC).", "RPBE single point on a slab, with a search for lower electronic states, 2 runs (64 to 70 atoms): 316 to 332 s each on 16 vCPUs (Intel Xeon).", "rev-vdW-DF2 force constants of an adsorbate by finite differences in the DFT code (70 atoms): 751 s on 16 vCPUs (AMD EPYC)."]}